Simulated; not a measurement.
{"step": "Cu(dmap)* + H* → Cu* + Hdmap*", "abbreviations": {"Hdmap": "1-dimethylamino-2-propanol, C5H13NO", "dmap": "1-dimethylamino-2-propoxide, C5H12NO"}, "face": "Cu(111)", "about": "Part of a network of reactions for the thermal atomic layer deposition of Cu on itself. The slab was cut from the crystal at rev-vdW-DF2's lattice (a = 3.608 Å), and is 6.2 Å thick, with its lowest 50% of atoms held. In rev-vdW-DF2's tests of this slab with Cl, CO and an adatom, a finer k-mesh than the energies' moved an energy of adsorption by up to 0.02 eV (1.4%), a wider cell (where the site was the same) by 0.03 eV (2.2%), and more held layers by 0.04 eV (3.0%), where the percentages are of those energies' mean size.", "method": "Plane-wave PAW DFT in our DFT code. rev-vdW-DF2 made the structures and vibrations, from starts that learned potentials proposed, and r²SCAN+rVV10, optB88-vdW and RPBE are single points on those structures. optB88-vdW is close kin to rev-vdW-DF2, so their agreement shows little, and RPBE has no dispersion, so it binds large fragments too weakly. A star marks what is adsorbed. Each fragment is alone in its cell on a clean face, where a film that grows is crowded and rough. Energies are electronic, with no zero-point energy unless they say so. The slab is Cu64, with its lowest 32 atoms held, in a cell of 0.90 nm² by 25 Å, with a dipole correction. Its k-mesh is 2×2 shifted for structures and 4×4 shifted for energies, which are extrapolated from a Gaussian smearing of 0.2 eV. Each energy had a search for lower electronic states. rev-vdW-DF2's also tested for a magnet, and the other methods have spin only where it found one. Wavenumbers are with the slab held still, so by the reduced mass the stretch of a bond to one of its atoms is too low, by up to about half where that atom is much the lighter. Reactants and products are each at their lowest found, and apart, from runs that aren't among those timed here. Atoms count as bonded within 1.22 times the sum of their covalent radii plus 0.1 Å, and hollows of different stacking aren't told apart.", "search": "The learned potential PET-MAD began 64 scans, and refined the lowest. Another learned potential climbed from 32 copies of the lowest tops. DFT tried 2 of the lowest paths, and a lower one may exist. Moves between sites and conformers are taken to be faster than the step. One calculator jumped between all these structures, which is the likely cause of any warning on its trajectory's energy.", "known_errors": ["Against 15 barriers of small molecules on Ru, Rh, Ir and NiAl, derived from measurements (three are those of functionals that match molecular beams, one of them RPBE), the mean absolute error was 0.41 eV (46% of the mean size) in rev-vdW-DF2, 0.50 (55%) in r²SCAN+rVV10, 0.35 (39%) in optB88-vdW and 0.16 (18%) in RPBE. On average rev-vdW-DF2 put the 7 from the gas 0.56 eV (77%) too low, the 5 splittings on the surface 0.29 eV (31%) too low and the 3 recombinations 0.28 eV (22%) too high. In rev-vdW-DF2, 29 differences between them of over 0.2 eV (0.87 on average) were 58% off, and 86% had the right sign. So rev-vdW-DF2 missed our pass mark (0.2 eV and 25%, with differences under 50% off and 85% right in sign). RPBE met it. Trends between faces are barely tested. No measured case had a halogen, a precursor or a large ligand, or was on Mo or a silicide.", "In all 26 whole reactions that were checked against tabulated enthalpies (of metal halides, carbonyls and RuO₄), all four methods put the way from the gaseous precursor to the film too far uphill, by a mean 1.6 to 1.9 eV a molecule (47% to 57% of the mean size). Their spread doesn't show this error, and how it's shared among the steps is unknown.", "A random 162 steps were searched again on PET-MAD alone, about three times as hard and from another seed. In rev-vdW-DF2 its top was over 0.1 eV lower (about 14% of a typical barrier) in 24, and that much higher in 11. Only 10 of the lower ones were converged saddles that lead to the products, and those were at most 0.5 eV lower.", "As a test of the program alone, VASP made r²SCAN+rVV10 single points on the same structures for 1099 steps of smaller fragments without spin. Its barriers differed from our DFT code's by a mean 0.004 eV (0.6% of their mean size), and by at most 0.03."], "outcome": "The top is a saddle that was converged on DFT's forces, with a negative curvature along its mode. DFT relaxations from its two sides gave the structures before and after it. Those could stop at 0.05 eV/Å, so either may be a shelf and no true minimum. It's the highest point of a path of several stages, not all of which DFT followed.", "top_above_the_reactants_eV": {"rev-vdW-DF2": 0.85, "r²SCAN+rVV10": 1.13, "optB88-vdW": 0.87, "RPBE": 0.57, "range": "0.56 eV, 65% of their mean size (0.28 eV without RPBE)"}, "reaction_energy_eV": {"rev-vdW-DF2": 0.57, "r²SCAN+rVV10": 0.93, "optB88-vdW": 0.53, "RPBE": 0.4, "range": "0.53 eV, 87% of their mean size (0.40 eV without RPBE)", "signs": "agree"}, "rates": {"about": "By transition-state theory, at kT/h over the highest in free energy of the top and the two sides, with no tunnelling, diffusion or count of equivalent paths. Where two fragments meet, a constant is per site, and is to be multiplied by both coverages. The adsorbate's atoms vibrate harmonically on a rigid slab, with imaginary modes and those under 50 cm⁻¹ raised to that, which understates the entropy of what is loosely bound.", "°C": [200, 300, 400], "forward": {"rev-vdW-DF2_zero_point_change_to_the_top_eV": -0.1, "rev-vdW-DF2_prefactor_over_the_top_at_300_°C_per_s": "2.2e+13", "log10_rate_constant_per_s": {"rev-vdW-DF2": [5.2, 6.7, 7.7], "r²SCAN+rVV10": [2.3, 4.3, 5.7], "optB88-vdW": [5.0, 6.5, 7.6], "RPBE": [8.2, 9.2, 9.9], "range": [5.9, 4.9, 4.2], "range_without_RPBE": [2.9, 2.4, 2.0]}}, "backward": {"rev-vdW-DF2_zero_point_change_to_the_top_eV": -0.19, "rev-vdW-DF2_prefactor_over_the_top_at_300_°C_per_s": "1.5e+12", "log10_rate_constant_per_s": {"rev-vdW-DF2": [11.2, 11.4, 11.5], "r²SCAN+rVV10": [12.1, 12.1, 12.2], "optB88-vdW": [10.6, 10.9, 11.1], "RPBE": [12.4, 12.4, 12.4], "range": [1.8, 1.5, 1.3], "range_without_RPBE": [1.5, 1.2, 1.1]}}}, "in_rev-vdW-DF2": {"apart": {"Cu(dmap)*": "Cu to 4 Cu; O to 3 Cu", "H*": "H to 3 Cu", "Cu*": "Cu to 3 Cu", "Hdmap*": "N to 1 Cu"}, "along_the_path": {"before": {"eV_against_the_top_on_the_structures_mesh": -0.55, "parting_Cu1–N12_Å": 2.07, "forming_O8–H21_Å": 2.65, "bonded": "Cu to 3 Cu; O to 1 Cu; H to 3 Cu"}, "top": {"eV_against_the_top_on_the_structures_mesh": 0.0, "parting_Cu1–N12_Å": 2.08, "forming_O8–H21_Å": 1.58, "bonded": "Cu to 3 Cu; H to 1 Cu"}, "after": {"eV_against_the_top_on_the_structures_mesh": -0.97, "parting_Cu1–N12_Å": 2.06, "forming_O8–H21_Å": 0.99, "bonded": "Cu to 3 Cu"}}, "at_the_top": {"bonds_to_the_slab_Å": {"Cu1–Cu(s)": [2.39, 2.42, 2.45], "H21–Cu(s)": [1.82]}, "own_bonds_Å": {"C2–C6": 1.53, "Cu1–O8": 2.0, "C6–O8": 1.42, "C6–C9": 1.54, "Cu1–N12": 2.08, "C9–N12": 1.48, "N12–C13": 1.47, "N12–C17": 1.47}, "bader_charge_e": -0.05, "bader_charges_e": {"Cu1": 0.38, "C2": 0.01, "C6": 0.53, "O8": -1.0, "C9": 0.29, "N12": -0.95, "C13": 0.31, "C17": 0.31}, "work_function_eV": {"clean": 5.02, "with_it": 3.7}, "d_band_centre_of_the_bonded_atoms_when_clean_eV": -2.44, "largest_move_of_a_slab_atom_Å": 0.07, "wavenumbers_cm-1": "827i 29 40 61 74 87 113 153 162 174 213 241 251 261 269 294 345 390 446 464 494 500 551 783 819 828 896 916 989 1014 1053 1065 1085 1107 1151 1172 1231 1252 1286 1293 1340 1351 1390 1407 1423 1427 1429 1436 1439 1449 1452 2814 2866 2877 2882 2921 2951 2982 2988 3001 3013 3022 3042", "structure_Å": "Cu1 0.00 0.00 1.88; C2 2.72 -2.47 3.69; H3 3.38 -2.19 2.85; H4 3.29 -2.38 4.63; H5 2.44 -3.53 3.56; C6 1.48 -1.59 3.72; H7 0.86 -1.91 4.59; O8 0.69 -1.75 2.56; C9 1.87 -0.12 3.90; H10 2.29 0.06 4.91; H11 2.65 0.13 3.15; N12 0.74 0.81 3.65; C13 -0.30 0.68 4.69; H14 -1.12 1.38 4.47; H15 -0.71 -0.34 4.70; H16 0.11 0.91 5.69; C17 1.22 2.20 3.60; H18 1.67 2.50 4.56; H19 1.98 2.29 2.80; H20 0.38 2.87 3.36; H21 1.29 -2.29 1.20; Cu(s) -1.29 -0.79 -0.01; Cu(s) 0.00 1.46 -0.01; Cu(s) 1.30 -0.81 -0.02; Cu(s) 2.53 -3.00 0.06"}}, "run_times": ["a search for a fragment's poses with the learned potential PET-MAD (84 atoms): 716 s on 16 vCPUs (Intel Xeon).", "a search for a step's saddles with the learned potential PET-MAD (85 atoms): 4,085 s on 16 vCPUs (AMD EPYC).", "rev-vdW-DF2 search for a saddle and its ends in our DFT code, with the learned potential PET-MAD choosing the steps (85 atoms): 1,284 s on 16 vCPUs (Intel Xeon).", "rev-vdW-DF2 relaxation of a slab in our DFT code (64 atoms): 33 s on 16 vCPUs (AMD EPYC).", "rev-vdW-DF2 single point on a slab in our DFT code, with a search for lower electronic states, 3 runs (64 to 85 atoms): 22 to 1,027 s each on 16 vCPUs (AMD EPYC, Intel Xeon).", "r²SCAN+rVV10 single point on a slab in our DFT code, with a search for lower electronic states, 2 runs (64 to 85 atoms): 210 to 256 s each on 16 vCPUs (AMD EPYC).", "optB88-vdW single point on a slab in our DFT code, with a search for lower electronic states, 2 runs (64 to 85 atoms): 73 to 87 s each on 16 vCPUs (AMD EPYC, Intel Xeon).", "RPBE single point on a slab in our DFT code, with a search for lower electronic states, 2 runs (64 to 85 atoms): 50 to 65 s each on 16 vCPUs (AMD EPYC).", "searches for saddles and their ends with a learned potential, and not DFT (85 atoms): 33 s on one shared H100.", "rev-vdW-DF2 force constants of an adsorbate by finite differences in our DFT code, 4 runs (85 atoms): 425 to 881 s each on 16 vCPUs (AMD EPYC, Intel Xeon)."]}